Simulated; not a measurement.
{"conductor": "Co (hcp)", "space_group": "P6_3/mmc (194)", "shape": "a free-standing (0001) film", "atoms_in_the_bare_cut's_repeat": "Co6", "cover_on_the_upper_face": "N", "nominal_thickness_nm_at_PBEsol's_lattice": 1.19, "series": ["The (0001) films of Co (hcp), with N on the upper face", "Covers on the 1.19 nm (0001) film of Co (hcp)"], "about": "The ballistic conductance counts the channels that are open along the current, with the atoms at rest. It's the most that this perfect periodic structure could pass, with ideal contacts, and isn't a resistivity: a real line conducts far less once it's longer than a mean free path, and roughness can scatter its surface's states most.", "method": "Plane-wave PAW DFT in VASP, in PBEsol, r²SCAN and RPBE, at 450 eV, with the datasets N and Co, about 13 Å of vacuum and no dipole correction. The structure is PBEsol's, and in r²SCAN and RPBE it's scaled evenly to that method's own bulk volume, without being relaxed again. The self-consistent run, which gives the work function, has a Gaussian smearing of 0.06 eV, and k-points that span 60 Å or more. In its fixed potential we took the bands and their slopes at 209 k-points in PBEsol. Our own script then continued each level linearly across its cell of that mesh, found the chemical potential at 300 K, and averaged the number of open channels over the electrons' energies. The bulk's values are calculated likewise, along the same direction. The nominal thickness is that of a layer that holds the conductor's atoms at the bulk's mean volume for an atom. The adsorption energy is over the bare film and half of a molecule of N2, at 0 K and with no zero-point energy, so a negative one binds. 1 fΩ m² is 10⁻¹⁵ Ω m², and one quantum is 77.5 µS.", "structure_found_by": "It's a flat cut through the crystal. It keeps PBEsol's bulk lattice along its plane, in the shortest repeat. PBEsol relaxed all its atoms, both as cut and from a shaken start with no symmetry. The shaken one ended no lower, to within 4 meV, so PBEsol then relaxed the other. Longer repeats and other packings weren't searched, so it needn't be the lowest form, and a real film might reconstruct or break up. One N atom in each 2 of those repeats was then set on the upper face at 6 places in turn, and the whole film was shaken and relaxed in PBEsol. Those ended up to 0.15 eV apart, and PBEsol relaxed the lowest, in any symmetry that it nearly had and that cost it no energy. It did the same for the next that was over 0.02 eV higher, and this is the lower of the two. Other coverages, other orders and starts beneath the face weren't tried. The cover has one atom in every 2 repeats of the bare film, or 9.6 per nm². It's perfectly ordered, so it changes the bands but scatters nothing. Its atoms lie 2.5 Å apart, in rows that are 4.3 Å apart and run at 60° to [11-20] and 30° to [1-100]. PBEsol's relaxation has 0.1 eV of smearing, and k-points that span 40 Å or more. With those it also tried a start with parallel moments and one with mixed signs, and larger moments where a start didn't settle. As in the bulk, it was relaxed with moments, and the lowest state was kept. The other methods start from its moments. Each method's final run also started from larger moments, whose state is taken, with no further relaxation, if it's over 3 meV lower. Another magnetic order may be lower still. The bare film, with which it's compared, is magnetic.", "tests": "Our sums gave free electrons' exact conductance within 1% in one, two and three dimensions, but they can miscount at a node or a small gap, usually upwards, unless the mesh there is very fine. Several metals' bulk conductances are within about 1% of those that a second code, our DFT code, gave by another method, and CoSi's and CuAl2's within 3%. A finer mesh moved most tested bulks' by at most about 1%. In seven films, of Cu, Ru, Mo, NiAl, MoP, CoSi and NbAs, a cutoff of 600 eV, 5 Å more vacuum, denser k-points or a finer mesh for the bands moved r²SCAN's conductance by at most 1.1%, its excess energy by 0.4% and its work function by 0.03 eV (0.7%). ", "lab_check": "The conductance hasn't been checked against measurements. The work functions missed our check, on 24 clean faces of ten elements, in films of 1.5 nm or more, against Derry, Kern and Worth's recommended values (as arXiv:1902.07811 quotes them). On average r²SCAN's were 0.28 eV (5.9%) off, PBEsol's 0.20 eV (4.2%) and RPBE's 0.41 eV (8.7%), mostly too low, where our mark was 5%. Their changes between faces were 38 to 43% off, against a mark of 35%, though about 89% had the right sign.", "doubts": ["Some of these results are doubtful; see the notes after them."], "results": {"PBEsol": {"ballistic_conductance_along": {"[11-20]": {"in_quanta_of_2e2_over_h_per_nm_of_width": 14.3, "per_area_of_the_cross_section_per_fOhm_m2": 0.931, "the_bulk's_per_fOhm_m2": 1.12, "over_the_bulk's": 0.834, "over_the_bare_film's": 0.774, "quanta_with_the_chemical_potential_shifted_by_eV": {"-0.2": 14.6, "-0.1": 15.3, "+0.1": 14.4, "+0.2": 14.4}, "percent_in_the_up_spin": 44, "conductivity_over_the_bulk's_if_all_states_had_one_lifetime": 0.599}, "[1-100]": {"in_quanta_of_2e2_over_h_per_nm_of_width": 15.4, "per_area_of_the_cross_section_per_fOhm_m2": 1.01, "the_bulk's_per_fOhm_m2": 1.09, "over_the_bulk's": 0.925, "over_the_bare_film's": 0.855, "quanta_with_the_chemical_potential_shifted_by_eV": {"-0.2": 15.4, "-0.1": 15.8, "+0.1": 16.1, "+0.2": 16.2}, "percent_in_the_up_spin": 44, "conductivity_over_the_bulk's_if_all_states_had_one_lifetime": 0.675}}, "density_of_states_at_the_chemical_potential_per_eV_and_atom_of_the_conductor": 0.996, "the_bulk's_density_of_states": 0.832, "mean_of_the_two_faces'_work_functions_eV": 5.61, "adsorption_energy_eV_per_atom": -0.33, "moments_in_the_atoms'_spheres_muB": {"least": -0.04, "most": 1.7, "sum": 17.43}}, "r²SCAN": {"lengths_scaled_by": 1.0093, "ballistic_conductance_along": {"[11-20]": {"in_quanta_of_2e2_over_h_per_nm_of_width": 12.1, "per_area_of_the_cross_section_per_fOhm_m2": 0.779, "the_bulk's_per_fOhm_m2": 1.06, "over_the_bulk's": 0.734, "over_the_bare_film's": 0.776, "quanta_with_the_chemical_potential_shifted_by_eV": {"-0.2": 11.9, "-0.1": 12.5, "+0.1": 12.4, "+0.2": 12.8}, "percent_in_the_up_spin": 49, "conductivity_over_the_bulk's_if_all_states_had_one_lifetime": 0.501}, "[1-100]": {"in_quanta_of_2e2_over_h_per_nm_of_width": 13.4, "per_area_of_the_cross_section_per_fOhm_m2": 0.867, "the_bulk's_per_fOhm_m2": 1.03, "over_the_bulk's": 0.842, "over_the_bare_film's": 0.9, "quanta_with_the_chemical_potential_shifted_by_eV": {"-0.2": 13.1, "-0.1": 13.6, "+0.1": 14.2, "+0.2": 15.1}, "percent_in_the_up_spin": 50, "conductivity_over_the_bulk's_if_all_states_had_one_lifetime": 0.598}}, "density_of_states_at_the_chemical_potential_per_eV_and_atom_of_the_conductor": 0.733, "the_bulk's_density_of_states": 0.786, "mean_of_the_two_faces'_work_functions_eV": 5.58, "adsorption_energy_eV_per_atom": 0.3, "moments_in_the_atoms'_spheres_muB": {"least": -0.04, "most": 1.92, "sum": 20.81}}, "RPBE": {"lengths_scaled_by": 1.0247, "ballistic_conductance_along": {"[11-20]": {"in_quanta_of_2e2_over_h_per_nm_of_width": 13.5, "per_area_of_the_cross_section_per_fOhm_m2": 0.857, "the_bulk's_per_fOhm_m2": 1.07, "over_the_bulk's": 0.804, "over_the_bare_film's": 0.778, "quanta_with_the_chemical_potential_shifted_by_eV": {"-0.2": 13.6, "-0.1": 13.6, "+0.1": 13.5, "+0.2": 13.8}, "percent_in_the_up_spin": 42, "conductivity_over_the_bulk's_if_all_states_had_one_lifetime": 0.557}, "[1-100]": {"in_quanta_of_2e2_over_h_per_nm_of_width": 14.6, "per_area_of_the_cross_section_per_fOhm_m2": 0.927, "the_bulk's_per_fOhm_m2": 1.04, "over_the_bulk's": 0.895, "over_the_bare_film's": 0.866, "quanta_with_the_chemical_potential_shifted_by_eV": {"-0.2": 14.4, "-0.1": 14.4, "+0.1": 15.1, "+0.2": 15.6}, "percent_in_the_up_spin": 44, "conductivity_over_the_bulk's_if_all_states_had_one_lifetime": 0.645}}, "density_of_states_at_the_chemical_potential_per_eV_and_atom_of_the_conductor": 1.02, "the_bulk's_density_of_states": 0.903, "mean_of_the_two_faces'_work_functions_eV": 5.34, "adsorption_energy_eV_per_atom": 0.35, "moments_in_the_atoms'_spheres_muB": {"least": -0.04, "most": 1.76, "sum": 18.61}}}, "agreement_on_the_conductance_per_area": {"[11-20]": {"range_across_methods_as_percent_of_their_mean": 18, "it_is": "below the bulk's in every method"}, "[1-100]": {"range_across_methods_as_percent_of_their_mean": 15, "it_is": "below the bulk's in every method"}}, "inside_the_film": {"about": "In PBEsol. The shares of the conductance along [11-20] weigh each state by its projections on the atoms' spheres, which favour d orbitals.", "layers": 6, "spacings_of_the_top_layers_in_the_bulk_and_here_A": [[1.981, 2.006], [1.981, 1.98], [1.981, 1.969]], "the_cover": {"atoms_per_nm2": 9.6, "height_over_the_conductor's_highest_atom_A": 0.97, "bonds_within_1.25_times_its_shortest_A": {"Co": [1.73, 1.76, 1.76]}, "percent_of_the_conductance": 2.5}, "percent_of_the_conductance_by_layer_from_the_top": [["Co2", 20.6], ["Co2", 15.3], ["Co2", 14.0], ["Co2", 17.0], ["Co2", 13.3], ["Co2", 17.3]]}, "structure_in_PBEsol": {"repeat_A": [[3.681, 2.1252, 0.0], [-1.227, 2.1252, 0.0]], "currents'_directions": {"[11-20]": [1.0, 0.0, 0.0], "[1-100]": [0.0, -1.0, 0.0]}, "atoms_A": [["Co", 2.47, 1.423, 7.542], ["Co", 1.243, 0.715, 9.465], ["Co", 2.46, 1.417, 11.478], ["Co", 1.228, 0.706, 13.434], ["Co", 2.458, 1.416, 15.411], ["Co", 1.189, 0.683, 17.392], ["Co", 3.697, 3.548, 7.539], ["Co", 2.468, 2.839, 9.462], ["Co", 3.69, 3.544, 11.466], ["Co", 2.46, 2.834, 13.448], ["Co", 3.684, 3.541, 15.431], ["Co", 2.461, 2.835, 17.462], ["N", 2.38, 1.371, 18.435]], "their_moments_muB": [1.69, 1.61, 1.57, 1.57, 1.64, 0.92, 1.69, 1.6, 1.56, 1.56, 1.54, 0.48, -0.04]}, "notes_on_the_results": {"doubts": ["Of the bare film. A start with moments didn't settle or gave no result, so a lower magnetic state may be missed."]}, "run_times": ["PBEsol relaxation of a bulk crystal, in VASP, 2 runs (2 atoms): 19 to 57 s each on 16 vCPUs (AMD EPYC).", "PBEsol bands of a bulk crystal, in VASP (2 atoms): 169 s on 16 vCPUs (AMD EPYC).", "r²SCAN relaxation of a bulk crystal, in VASP, 2 runs (2 atoms): 47 to 175 s each on 16 vCPUs (AMD EPYC).", "r²SCAN bands of a bulk crystal, in VASP (2 atoms): 511 s on 16 vCPUs (AMD EPYC).", "RPBE relaxation of a bulk crystal, in VASP, 2 runs (2 atoms): 31 to 58 s each on 16 vCPUs (AMD EPYC).", "RPBE bands of a bulk crystal, in VASP (2 atoms): 154 s on 16 vCPUs (AMD EPYC).", "PBEsol relaxation of a film, in VASP, 13 runs (6 to 13 atoms): 86 to 5,554 s each on 16 vCPUs (AMD EPYC, Intel Xeon).", "PBEsol single point of a film, in VASP, 11 runs (6 to 13 atoms): 64 to 2,735 s each on 16 vCPUs (AMD EPYC, Intel Xeon).", "PBEsol bands of a film, in VASP, 2 runs (6 to 13 atoms): 345 to 1,893 s each on 16 vCPUs (AMD EPYC).", "PBEsol single point of a bulk crystal, in VASP (2 atoms): 36 s on 16 vCPUs (AMD EPYC).", "r²SCAN bands of a film, in VASP, 2 runs (6 to 13 atoms): 558 to 3,836 s each on 16 vCPUs (Intel Xeon).", "r²SCAN single point of a film, in VASP, 4 runs (6 to 13 atoms): 718 to 4,708 s each on 16 vCPUs (AMD EPYC, Intel Xeon).", "r²SCAN single point of a bulk crystal, in VASP (2 atoms): 75 s on 16 vCPUs (AMD EPYC).", "RPBE bands of a film, in VASP, 2 runs (6 to 13 atoms): 264 to 2,207 s each on 16 vCPUs (AMD EPYC).", "RPBE single point of a film, in VASP, 4 runs (6 to 13 atoms): 218 to 1,839 s each on 16 vCPUs (AMD EPYC, Intel Xeon).", "RPBE single point of a bulk crystal, in VASP (2 atoms): 36 s on 16 vCPUs (AMD EPYC).", "PBEsol relaxation of a film, in VASP, which ended unfinished (13 atoms): 5,064 s on 16 vCPUs (AMD EPYC).", "single point or bands in VASP, with no result: 8,275 s on 16 vCPUs (AMD EPYC).", "PBEsol relaxation of a molecule, in VASP, 2 runs (2 atoms): 8 to 25 s each on 16 vCPUs (AMD EPYC, Intel Xeon).", "PBEsol single point of a molecule, in VASP (2 atoms): 11 s on 16 vCPUs (AMD EPYC).", "r²SCAN relaxation of a molecule, in VASP, 2 runs (2 atoms): 21 to 35 s each on 16 vCPUs (AMD EPYC).", "r²SCAN single point of a molecule, in VASP (2 atoms): 20 s on 16 vCPUs (AMD EPYC).", "RPBE relaxation of a molecule, in VASP, 2 runs (2 atoms): 7 to 18 s each on 16 vCPUs (AMD EPYC, Intel Xeon).", "RPBE single point of a molecule, in VASP (2 atoms): 19 s on 16 vCPUs (AMD EPYC)."]}